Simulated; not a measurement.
{"material": "amorphous SiO₂/largely crystalline HfO₂ with an oxide layer of 75% Zr and 25% Ga", "family": "dipole layers between amorphous silica and largely crystalline hafnia", "design": {"dopant": "Ga", "codopant": "Zr", "share": 75}, "added_cations_1e14_per_cm2": {"Ga": 1.81, "Zr": 5.44}, "method": "Learned potentials made this structure. NEP89 quenched the two films, and PET-MAD relaxed them, and then, with every mass set to 25 u, melted the middle of the stack at 5000 K, held it at 3200 K for 4.5 ps, cooled it to 1400 K in 9 ps and then to 100 K, and relaxed it. r²SCAN at 500 eV (PAW, Γ point, dipole correction) then relaxed it for up to 12 steps, towards 0.12 eV/Å. Atoms tagged 0 stayed where the potentials put them, and those tagged 2 moved as one body. The undoped stacks' and crystalline oxides' values were calculated beforehand in the DFT code, with the same PAW files. A threshold shift is the vacuum step of a blank, which is the same stack with a layer of HfO₂, less this stack's.", "check_against_measurements": "This method missed its check: for six elements, differences between mean shifts were 0.32 V off, where 0.25 was allowed and predicting no change gives 0.44. That supports a large change's direction, and not its size. The other quantities are unchecked. No measured shift was compared for Ga. No measured shift was compared for Zr.", "limits": "There is no silicon channel, gate metal or fixed charge, and the layer was put at the interface by hand. The potentials have no explicit long-range electrostatics. PET-MAD's energies favour large dipoles more than r²SCAN's do, so it probably exaggerates differences between layers. The slab's free faces can set its gap. The melt's height is fixed by an assumed volume for each oxide, which the added thickness mostly repeats.", "note": "This is one small glass. Its step scatters from glass to glass by 0.6 to 1.2 V, depending on the layer, so only the mean of many is a prediction. A state's shares are as the DFT code divides it among the atoms, and another division would give other shares.", "zero_of_the_shifts": "The blank only adds HfO₂ to HfO₂, which should shift nothing, yet its vacuum step lies 0.26 ± 0.05 V from that of the stack with no layer, for an unknown cause. So the zero of these shifts is unsure by about that much, and those from the blank were mostly more negative than the measured ones. This layer's mean shift is negative from the blank and positive from the stack with no layer, so the calculation doesn't show which way it moves a threshold.", "threshold_shift_of_all_cells_V": {"mean": -0.152, "standard_error": 0.068, "cells": 128, "mean_from_the_stack_with_no_layer": 0.113}, "r2SCAN": {"vacuum_step_hafnia_less_silica_eV": -1.416, "slab_gap_eV": 4.273, "highest_filled_state_shares": {"O": 0.95, "Si": 0.0, "Hf": 0.05, "Ga": 0.0, "Zr": 0.0}, "lowest_empty_state_shares": {"O": 0.39, "Si": 0.0, "Hf": 0.53, "Ga": 0.01, "Zr": 0.06}, "threshold_shift_V": 0.409, "largest_force_left_eV_per_angstrom": 0.089, "dopants": {"Ga": {"effective_coordination_number": 3.47, "oxygen_bond_angstrom": 1.812, "share_of_its_oxygens_on_Si": 0.29, "share_of_its_oxygens_on_Hf": 0.57}, "Zr": {"effective_coordination_number": 5.15, "oxygen_bond_angstrom": 2.085, "share_of_its_oxygens_on_Si": 0.5, "share_of_its_oxygens_on_Hf": 0.5}}, "Si_O_Si_bridges": 40, "oxygens_on_one_Si": 16, "O_O_bonds": 0}, "structure_from_the_learned_potentials": {"cell_angstrom": [10.5, 10.5, 29.0], "elements": "O Si O Si O O O O O O Si O Si O O O O Si O Si O O O Si O O Si O O O O Si Si Si O O Si O Si O O O O O O O Si Si Si O Si O Si Si O Si O O O O Si O Si Si O O O O O O Si O O Hf O O Hf Hf Hf Hf O Hf O O Hf O Hf Hf Hf Hf O Hf O O O Hf O O Hf Hf O O O O O O O O O O O Hf Hf O O O O O Hf O Hf Hf O Hf Hf O O O Hf O O O O O O O Hf O O O O O O O O O O O O Ga O O Zr Zr Zr Zr O Zr O O O O Ga O O O Zr", "tags": "01110011101001001010010001100110000011100011000111010000011110111111101121121222211212222111122112211222212212121121222121121112222112111112121111111111111111111111111", "positions_angstrom": [[3.092, 1.121, 7.586], [1.081, 1.115, 15.244], [5.362, 5.551, 9.809], [5.885, 9.368, 10.643], [2.183, 6.984, 5.795], [3.866, 6.94, 7.836], [1.504, 1.965, 9.824], [6.498, 6.675, 18.774], [2.947, 0.099, 11.757], [9.058, 6.115, 8.504], [2.914, 9.478, 10.596], [5.565, 9.463, 7.428], [1.804, 0.98, 8.552], [0.013, 4.338, 9.007], [3.583, 2.873, 5.772], [0.832, 9.074, 6.433], [9.478, 2.551, 10.36], [8.568, 6.41, 6.994], [2.088, 10.016, 9.317], [7.041, 9.083, 7.989], [3.903, 4.361, 8.069], [10.422, 0.006, 15.212], [1.005, 6.893, 8.107], [4.42, 4.039, 6.555], [9.868, 6.897, 6.104], [6.309, 8.801, 12.081], [10.115, 9.225, 14.271], [9.535, 0.22, 5.425], [8.294, 2.97, 8.055], [0.949, 3.492, 12.026], [4.389, 8.92, 10.198], [8.001, 0.454, 5.958], [0.483, 0.132, 6.16], [3.167, 1.306, 5.981], [6.786, 10.088, 5.22], [8.024, 4.979, 6.371], [1.846, 6.555, 11.109], [6.409, 4.998, 12.234], [9.048, 0.964, 12.825], [7.524, 7.674, 7.236], [7.779, 2.079, 5.779], [0.487, 0.898, 7.607], [6.988, 8.857, 9.566], [5.162, 4.648, 19.508], [7.997, 10.326, 7.487], [5.934, 3.531, 6.762], [3.774, 6.914, 6.191], [9.006, 3.677, 9.337], [6.159, 1.713, 11.555], [10.437, 0.999, 11.942], [7.532, 3.424, 6.703], [10.172, 4.555, 15.034], [3.947, 5.738, 8.942], [5.308, 9.598, 5.831], [4.627, 8.132, 5.479], [0.841, 7.464, 6.583], [4.285, 0.281, 5.413], [8.934, 9.885, 13.32], [5.829, 0.474, 10.587], [0.996, 8.846, 13.541], [0.433, 2.293, 11.043], [4.343, 5.45, 5.727], [0.056, 5.963, 9.048], [6.388, 4.588, 10.677], [7.908, 4.616, 10.094], [0.328, 6.474, 10.559], [5.98, 3.015, 10.61], [2.766, 5.813, 10.021], [9.66, 7.974, 15.185], [1.712, 0.873, 5.348], [7.143, 10.144, 16.777], [1.99, 5.957, 12.604], [3.717, 3.174, 21.773], [4.175, 9.993, 16.215], [8.6, 6.086, 17.458], [8.918, 8.421, 23.728], [1.388, 6.701, 19.442], [10.214, 3.17, 23.356], [2.303, 8.422, 22.255], [4.966, 3.17, 23.357], [6.438, 10.17, 21.966], [4.498, 3.167, 16.29], [5.816, 0.078, 17.695], [8.967, 6.669, 21.77], [9.101, 9.86, 19.51], [8.917, 1.423, 23.728], [10.214, 6.669, 23.356], [10.216, 10.169, 23.357], [7.551, 1.42, 22.252], [10.086, 6.299, 16.114], [10.21, 7.975, 19.332], [3.733, 3.296, 19.712], [4.966, 1.486, 19.886], [8.966, 10.169, 21.77], [3.668, 8.423, 23.731], [6.737, 4.832, 17.973], [2.508, 1.409, 20.117], [3.668, 4.927, 23.732], [2.302, 4.923, 22.256], [4.777, 6.762, 19.82], [7.745, 4.834, 20.027], [0.859, 4.92, 23.778], [3.668, 1.423, 23.73], [8.918, 4.922, 23.728], [1.189, 6.672, 21.967], [3.191, 2.885, 17.764], [8.968, 3.17, 21.769], [6.111, 8.419, 23.776], [4.485, 6.9, 13.639], [6.44, 3.17, 21.967], [8.527, 3.489, 17.807], [4.966, 10.169, 23.357], [1.501, 1.435, 18.259], [7.814, 8.431, 20.239], [6.11, 1.42, 23.778], [0.624, 2.931, 19.1], [1.189, 3.17, 21.968], [1.189, 10.172, 21.968], [7.552, 4.92, 22.252], [7.986, 1.311, 19.818], [2.301, 1.421, 22.256], [8.587, 6.729, 19.494], [10.24, 5.392, 19.742], [7.551, 8.421, 22.253], [3.89, 10.162, 19.735], [3.1, 10.406, 17.903], [1.616, 6.372, 14.983], [3.717, 10.171, 21.772], [4.965, 6.669, 23.356], [6.438, 6.67, 21.965], [3.718, 6.673, 21.772], [7.124, 3.812, 15.216], [8.21, 9.471, 17.755], [0.86, 8.42, 23.78], [7.278, 6.708, 14.402], [2.474, 4.934, 20.171], [9.407, 3.552, 19.643], [7.782, 1.03, 16.23], [0.22, 0.13, 18.8], [0.86, 1.419, 23.78], [1.125, 6.24, 17.444], [6.11, 4.919, 23.778], [2.4, 8.389, 20.178], [3.361, 6.682, 18.44], [4.595, 1.382, 15.407], [6.269, 9.292, 15.67], [5.973, 2.9, 17.709], [4.136, 9.516, 14.013], [5.062, 1.835, 12.75], [6.436, 1.504, 18.821], [5.041, 5.16, 16.701], [2.311, 8.108, 11.342], [5.982, 8.123, 13.888], [3.497, 0.886, 13.481], [8.756, 2.698, 15.819], [1.395, 4.311, 13.879], [3.471, 7.996, 15.926], [2.659, 7.759, 13.827], [5.119, 8.682, 19.836], [1.735, 2.078, 14.065], [9.275, 2.053, 14.017], [2.396, 0.188, 15.445], [6.927, 5.047, 13.918], [7.644, 1.421, 12.152], [3.034, 4.226, 15.214], [0.546, 2.068, 16.448], [3.101, 6.121, 16.503]]}, "structure_after_r2SCAN": {"cell_angstrom": [10.5, 10.5, 29.0], "elements": "O Si O Si O O O O O O Si O Si O O O O Si O Si O O O Si O O Si O O O O Si Si Si O O Si O Si O O O O O O O Si Si Si O Si O Si Si O Si O O O O Si O Si Si O O O O O O Si O O Hf O O Hf Hf Hf Hf O Hf O O Hf O Hf Hf Hf Hf O Hf O O O Hf O O Hf Hf O O O O O O O O O O O Hf Hf O O O O O Hf O Hf Hf O Hf Hf O O O Hf O O O O O O O Hf O O O O O O O O O O O O Ga O O Zr Zr Zr Zr O Zr O O O O Ga O O O Zr", "tags": "01110011101001001010010001100110000011100011000111010000011110111111101121121222211212222111122112211222212212121121222121121112222112111112121111111111111111111111111", "positions_angstrom": [[3.092, 1.121, 7.586], [1.03, 1.107, 15.128], [5.363, 5.576, 9.794], [5.833, 9.379, 10.585], [2.183, 6.984, 5.795], [3.866, 6.94, 7.836], [1.512, 1.962, 9.823], [6.41, 6.67, 18.656], [2.931, 0.072, 11.697], [9.058, 6.115, 8.504], [2.89, 9.449, 10.544], [5.565, 9.463, 7.428], [1.804, 0.98, 8.552], [0.014, 4.332, 8.983], [3.583, 2.873, 5.772], [0.832, 9.074, 6.433], [9.468, 2.545, 10.335], [8.568, 6.41, 6.994], [2.058, 9.999, 9.277], [7.041, 9.083, 7.989], [3.903, 4.361, 8.069], [10.357, 0.017, 15.087], [1.005, 6.893, 8.107], [4.42, 4.039, 6.555], [9.868, 6.897, 6.104], [6.242, 8.86, 12.04], [10.039, 9.22, 14.168], [9.535, 0.22, 5.425], [8.294, 2.97, 8.055], [0.904, 3.507, 11.979], [4.357, 8.882, 10.131], [8.001, 0.454, 5.958], [0.483, 0.132, 6.16], [3.167, 1.306, 5.981], [6.786, 10.088, 5.22], [8.024, 4.979, 6.371], [1.827, 6.538, 11.081], [6.381, 4.967, 12.206], [8.983, 0.955, 12.731], [7.524, 7.674, 7.236], [7.779, 2.079, 5.779], [0.487, 0.898, 7.607], [6.98, 8.859, 9.562], [5.079, 4.636, 19.417], [7.997, 10.326, 7.487], [5.934, 3.531, 6.762], [3.774, 6.914, 6.191], [9.005, 3.682, 9.326], [6.11, 1.711, 11.448], [10.41, 0.989, 11.907], [7.532, 3.424, 6.703], [10.101, 4.556, 14.964], [3.947, 5.738, 8.942], [5.308, 9.598, 5.831], [4.627, 8.132, 5.479], [0.841, 7.464, 6.583], [4.285, 0.281, 5.413], [8.86, 9.877, 13.22], [5.737, 0.483, 10.476], [0.908, 8.812, 13.434], [0.415, 2.284, 11.019], [4.343, 5.45, 5.727], [0.054, 5.956, 9.033], [6.377, 4.588, 10.641], [7.908, 4.618, 10.09], [0.307, 6.458, 10.548], [5.948, 3.027, 10.521], [2.752, 5.788, 10.005], [9.583, 7.994, 15.113], [1.712, 0.873, 5.348], [7.067, 10.149, 16.685], [1.968, 5.96, 12.575], [3.615, 3.173, 21.672], [4.102, 9.992, 16.137], [8.532, 6.058, 17.357], [8.816, 8.419, 23.627], [1.29, 6.706, 19.351], [10.112, 3.168, 23.255], [2.201, 8.421, 22.154], [4.864, 3.169, 23.256], [6.336, 10.169, 21.865], [4.401, 3.169, 16.209], [5.734, 0.083, 17.598], [8.865, 6.668, 21.669], [9.0, 9.86, 19.426], [8.815, 1.421, 23.627], [10.112, 6.668, 23.255], [10.114, 10.168, 23.256], [7.449, 1.419, 22.151], [10.02, 6.309, 16.021], [10.112, 7.983, 19.227], [3.642, 3.296, 19.617], [4.868, 1.48, 19.788], [8.864, 10.167, 21.67], [3.566, 8.422, 23.63], [6.669, 4.828, 17.85], [2.401, 1.405, 20.016], [3.566, 4.925, 23.631], [2.2, 4.922, 22.155], [4.706, 6.743, 19.732], [7.658, 4.832, 19.921], [0.756, 4.919, 23.677], [3.566, 1.422, 23.629], [8.816, 4.92, 23.628], [1.087, 6.671, 21.866], [3.101, 2.879, 17.674], [8.866, 3.169, 21.668], [6.009, 8.418, 23.675], [4.412, 6.912, 13.562], [6.338, 3.168, 21.866], [8.452, 3.456, 17.73], [4.864, 10.168, 23.256], [1.406, 1.432, 18.161], [7.71, 8.426, 20.142], [6.008, 1.418, 23.678], [0.544, 2.944, 18.986], [1.087, 3.169, 21.868], [1.087, 10.171, 21.867], [7.45, 4.919, 22.151], [7.873, 1.303, 19.742], [2.199, 1.42, 22.155], [8.494, 6.732, 19.387], [10.152, 5.398, 19.658], [7.449, 8.419, 22.152], [3.791, 10.152, 19.64], [3.009, 10.414, 17.802], [1.528, 6.386, 14.924], [3.615, 10.17, 21.671], [4.863, 6.668, 23.255], [6.336, 6.668, 21.864], [3.616, 6.672, 21.671], [7.1, 3.877, 15.226], [8.122, 9.467, 17.666], [0.758, 8.419, 23.679], [7.222, 6.732, 14.338], [2.388, 4.932, 20.077], [9.334, 3.558, 19.555], [7.716, 1.031, 16.144], [0.106, 0.15, 18.708], [0.758, 1.418, 23.679], [1.034, 6.242, 17.366], [6.008, 4.918, 23.677], [2.289, 8.404, 20.081], [3.281, 6.679, 18.364], [4.509, 1.39, 15.328], [6.197, 9.296, 15.586], [5.884, 2.898, 17.609], [4.085, 9.515, 13.958], [5.039, 1.833, 12.666], [6.34, 1.508, 18.725], [4.949, 5.152, 16.615], [2.286, 8.091, 11.292], [5.914, 8.131, 13.82], [3.471, 0.894, 13.405], [8.714, 2.696, 15.747], [1.332, 4.324, 13.823], [3.393, 8.0, 15.865], [2.596, 7.78, 13.773], [5.013, 8.672, 19.755], [1.704, 2.085, 13.978], [9.158, 2.063, 13.915], [2.325, 0.153, 15.32], [6.875, 5.062, 13.891], [7.598, 1.387, 12.009], [2.947, 4.232, 15.147], [0.487, 2.06, 16.33], [3.015, 6.126, 16.438]]}, "run_times": ["melt and quench of 2 cells with the learned potential PET-MAD, 64 runs (167 atoms): 3,161 to 8,061 s each on 4 vCPUs (AMD EPYC).", "r²SCAN relaxation, 128 runs (167 atoms): 102 to 1,540 s each on 16 vCPUs (AMD EPYC, Intel Xeon).", "HSE06 single point, 4 runs (167 atoms): 429 to 644 s each on 16 vCPUs (AMD EPYC)."]}